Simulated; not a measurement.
{"material": "amorphous SiO₂/largely crystalline HfO₂ with an oxide layer of 75% Pb and 25% V", "family": "dipole layers between amorphous silica and largely crystalline hafnia", "design": {"dopant": "Pb", "codopant": "V", "share": 25}, "added_cations_1e14_per_cm2": {"Pb": 5.44, "V": 1.81}, "method": "Learned potentials made this structure. NEP89 quenched the two films, and PET-MAD relaxed them, and then, with every mass set to 25 u, melted the middle of the stack at 5000 K, held it at 3200 K for 4.5 ps, cooled it to 1400 K in 9 ps and then to 100 K, and relaxed it. r²SCAN at 500 eV (PAW, Γ point, dipole correction) then relaxed it for up to 12 steps, towards 0.12 eV/Å. Atoms tagged 0 stayed where the potentials put them, and those tagged 2 moved as one body. The undoped stacks' and crystalline oxides' values were calculated beforehand in the DFT code, with the same PAW files. A threshold shift is the vacuum step of a blank, which is the same stack with a layer of HfO₂, less this stack's.", "check_against_measurements": "This method missed its check: for six elements, differences between mean shifts were 0.32 V off, where 0.25 was allowed and predicting no change gives 0.44. That supports a large change's direction, and not its size. The other quantities are unchecked. No measured shift was compared for Pb. No measured shift was compared for V.", "limits": "There is no silicon channel, gate metal or fixed charge, and the layer was put at the interface by hand. The potentials have no explicit long-range electrostatics. PET-MAD's energies favour large dipoles more than r²SCAN's do, so it probably exaggerates differences between layers. The slab's free faces can set its gap. The melt's height is fixed by an assumed volume for each oxide, which the added thickness mostly repeats.", "note": "This is one small glass. Its step scatters from glass to glass by 0.6 to 1.2 V, depending on the layer, so only the mean of many is a prediction. A state's shares are as the DFT code divides it among the atoms, and another division would give other shares.", "zero_of_the_shifts": "The blank only adds HfO₂ to HfO₂, which should shift nothing, yet its vacuum step lies 0.26 ± 0.05 V from that of the stack with no layer, for an unknown cause. So the zero of these shifts is unsure by about that much, and those from the blank were mostly more negative than the measured ones.", "threshold_shift_of_all_cells_V": {"mean": -0.784, "standard_error": 0.07, "cells": 127, "mean_from_the_stack_with_no_layer": -0.523}, "r2SCAN": {"vacuum_step_hafnia_less_silica_eV": -1.236, "slab_gap_eV": 1.657, "highest_filled_state_shares": {"Si": 0.02, "O": 0.79, "Hf": 0.01, "Pb": 0.17, "V": 0.0}, "lowest_empty_state_shares": {"Si": 0.0, "O": 0.25, "Hf": 0.04, "Pb": 0.0, "V": 0.71}, "threshold_shift_V": 0.385, "largest_force_left_eV_per_angstrom": 0.043, "dopants": {"Pb": {"effective_coordination_number": 3.44, "oxygen_bond_angstrom": 2.385, "share_of_its_oxygens_on_Si": 0.69, "share_of_its_oxygens_on_Hf": 0.44}, "V": {"effective_coordination_number": 4.51, "oxygen_bond_angstrom": 1.76, "share_of_its_oxygens_on_Si": 0.0, "share_of_its_oxygens_on_Hf": 0.89}}, "Si_O_Si_bridges": 42, "oxygens_on_one_Si": 12, "O_O_bonds": 0}, "structure_from_the_learned_potentials": {"cell_angstrom": [10.5, 10.5, 30.0], "elements": "Si O Si O O O O O O Si O O O O Si Si O Si O Si O O O O Si O Si Si O O Si O O Si Si Si O O O Si O Si O O O Si Si Si Si O O O O O O O O O O O Si Si O O Si O O Si O O O O O O O Hf Hf O O Hf O O O Hf O O Hf O Hf O O Hf O Hf O O Hf Hf O O Hf O O Hf O O O O Hf Hf Hf O O O O O Hf O Hf O O O O O O O O Hf Hf O O O Hf Hf Hf O O O O O O Hf Hf O O Pb Pb Pb V O O O Pb O Pb O O O O O O Pb V", "tags": "0001010000110101000111100111100111110110010100100001100100011101111000111121211111212121212121111122121121212222111221222221121112212212122212221111111111111111111", "positions_angstrom": [[9.522, 5.212, 6.613], [1.116, 10.161, 7.824], [8.882, 2.516, 6.606], [6.539, 6.606, 15.896], [2.77, 6.05, 5.781], [8.063, 5.782, 12.34], [8.828, 3.955, 5.829], [6.67, 3.954, 9.179], [2.35, 8.626, 5.899], [1.227, 9.735, 6.234], [2.594, 4.356, 12.945], [0.229, 5.206, 12.157], [7.623, 1.512, 6.339], [4.512, 8.1, 10.406], [9.323, 7.994, 6.553], [3.359, 4.429, 9.356], [2.025, 3.406, 5.518], [4.542, 7.228, 9.064], [2.175, 1.933, 7.569], [1.882, 9.685, 10.904], [8.985, 1.217, 10.832], [0.586, 1.743, 9.539], [1.19, 8.43, 10.121], [5.944, 7.46, 8.245], [6.15, 8.318, 6.865], [2.889, 9.176, 12.057], [3.18, 5.696, 13.744], [10.168, 8.055, 9.64], [9.259, 9.228, 10.218], [8.635, 5.38, 7.981], [1.447, 2.0, 6.112], [3.483, 0.375, 15.243], [10.131, 0.015, 15.732], [5.554, 5.225, 15.801], [9.336, 5.528, 11.384], [0.072, 1.47, 11.047], [1.71, 0.561, 5.391], [4.2, 3.081, 9.614], [5.402, 8.706, 12.878], [3.375, 7.465, 6.349], [9.518, 6.581, 5.771], [8.627, 0.649, 15.648], [7.717, 8.217, 6.445], [4.36, 5.695, 9.64], [3.365, 7.484, 7.974], [2.111, 4.739, 6.494], [1.416, 4.15, 11.838], [8.258, 4.146, 8.956], [6.875, 0.624, 7.506], [3.033, 4.495, 7.79], [9.944, 7.774, 8.059], [8.905, 2.294, 15.56], [7.908, 0.78, 17.14], [5.924, 9.937, 6.958], [8.842, 2.826, 8.204], [2.632, 0.174, 9.818], [4.935, 7.755, 5.894], [0.576, 4.932, 6.993], [10.242, 9.147, 5.865], [9.687, 6.747, 10.414], [8.222, 10.443, 10.044], [5.765, 2.654, 9.633], [5.98, 1.523, 8.498], [6.87, 10.208, 10.832], [4.18, 8.158, 12.013], [8.961, 4.272, 10.401], [2.093, 6.284, 14.725], [1.67, 0.915, 8.721], [10.326, 1.927, 6.234], [8.086, 10.448, 8.351], [0.671, 2.693, 11.938], [2.077, 4.408, 10.356], [3.011, 4.217, 19.093], [8.756, 4.746, 17.109], [1.322, 4.611, 24.604], [1.409, 10.471, 19.049], [8.328, 6.056, 23.074], [9.862, 0.094, 19.19], [1.972, 9.704, 17.236], [10.033, 7.422, 20.415], [3.806, 7.144, 18.754], [1.423, 0.986, 20.878], [6.57, 2.22, 22.598], [9.989, 1.95, 20.267], [1.316, 2.167, 24.542], [8.195, 1.095, 20.981], [3.071, 3.463, 24.181], [1.33, 6.299, 20.885], [6.572, 3.47, 24.185], [0.935, 3.47, 20.509], [4.825, 9.862, 24.601], [2.851, 2.704, 20.47], [10.069, 7.463, 22.584], [2.89, 7.54, 20.45], [3.45, 9.505, 20.085], [8.403, 8.665, 20.296], [5.39, 7.758, 17.544], [8.482, 6.708, 17.112], [6.575, 10.19, 22.788], [8.328, 9.868, 24.599], [7.835, 10.061, 18.836], [3.075, 4.934, 22.789], [4.67, 5.531, 17.112], [6.776, 7.401, 20.526], [10.072, 10.189, 22.777], [8.519, 2.896, 19.264], [3.07, 2.213, 22.593], [3.345, 1.25, 18.977], [4.826, 0.804, 23.079], [10.075, 8.717, 24.167], [1.323, 0.801, 23.066], [10.064, 2.217, 22.587], [5.935, 9.013, 19.596], [7.44, 8.546, 17.506], [8.373, 6.195, 20.98], [8.324, 2.175, 24.55], [4.826, 6.052, 23.078], [0.779, 1.96, 18.342], [3.077, 8.715, 24.171], [6.586, 7.468, 22.592], [3.079, 7.461, 22.588], [3.077, 10.186, 22.78], [4.819, 4.614, 24.609], [4.774, 9.874, 17.632], [9.854, 6.883, 18.533], [1.325, 7.42, 24.537], [4.84, 6.363, 20.921], [7.735, 3.114, 17.193], [6.612, 2.435, 20.34], [8.335, 7.424, 24.549], [6.574, 4.941, 22.795], [9.419, 7.323, 15.523], [8.323, 0.808, 23.072], [1.324, 6.048, 23.07], [4.849, 5.015, 19.152], [4.818, 2.17, 24.555], [6.519, 6.418, 18.766], [4.83, 7.421, 24.547], [8.324, 4.618, 24.606], [10.074, 4.935, 22.785], [4.927, 0.961, 20.99], [6.58, 8.718, 24.177], [10.071, 3.464, 24.177], [1.326, 9.862, 24.592], [6.162, 2.492, 11.186], [6.043, 0.54, 12.704], [0.852, 4.535, 18.507], [0.803, 1.865, 15.984], [4.624, 0.111, 19.503], [4.626, 5.231, 14.436], [6.4, 3.866, 15.848], [6.226, 3.616, 18.617], [6.085, 4.707, 12.013], [0.765, 0.114, 11.647], [7.507, 8.044, 13.979], [7.727, 10.39, 14.529], [3.687, 6.688, 12.526], [1.139, 8.656, 19.99], [6.304, 0.941, 19.045], [4.12, 8.204, 15.898], [4.822, 3.508, 20.687], [0.87, 8.171, 14.925], [3.526, 9.737, 16.393]]}, "structure_after_r2SCAN": {"cell_angstrom": [10.5, 10.5, 30.0], "elements": "Si O Si O O O O O O Si O O O O Si Si O Si O Si O O O O Si O Si Si O O Si O O Si Si Si O O O Si O Si O O O Si Si Si Si O O O O O O O O O O O Si Si O O Si O O Si O O O O O O O Hf Hf O O Hf O O O Hf O O Hf O Hf O O Hf O Hf O O Hf Hf O O Hf O O Hf O O O O Hf Hf Hf O O O O O Hf O Hf O O O O O O O O Hf Hf O O O Hf Hf Hf O O O O O O Hf Hf O O Pb Pb Pb V O O O Pb O Pb O O O O O O Pb V", "tags": "0001010000110101000111100111100111110110010100100001100100011101111000111121211111212121212121111122121121212222111221222221121112212212122212221111111111111111111", "positions_angstrom": [[9.522, 5.212, 6.613], [1.116, 10.161, 7.824], [8.882, 2.516, 6.606], [6.599, 6.423, 15.41], [2.77, 6.05, 5.781], [8.075, 5.801, 12.289], [8.828, 3.955, 5.829], [6.67, 3.954, 9.179], [2.35, 8.626, 5.899], [1.227, 9.735, 6.234], [2.602, 4.227, 12.801], [0.237, 5.172, 12.147], [7.623, 1.512, 6.339], [4.475, 8.126, 10.371], [9.323, 7.994, 6.553], [3.349, 4.424, 9.349], [2.025, 3.406, 5.518], [4.542, 7.228, 9.064], [2.175, 1.933, 7.569], [1.883, 9.698, 10.893], [8.937, 1.173, 10.814], [0.543, 1.702, 9.513], [1.19, 8.449, 10.106], [5.944, 7.46, 8.245], [6.15, 8.318, 6.865], [2.888, 9.183, 12.042], [3.16, 5.576, 13.578], [10.171, 8.052, 9.636], [9.217, 9.18, 10.234], [8.635, 5.38, 7.981], [1.447, 2.0, 6.112], [3.652, 0.171, 14.65], [10.15, -0.17, 15.16], [5.658, 5.038, 15.347], [9.356, 5.512, 11.366], [0.016, 1.429, 11.017], [1.71, 0.561, 5.391], [4.208, 3.093, 9.632], [5.388, 8.555, 12.821], [3.375, 7.465, 6.349], [9.518, 6.581, 5.771], [8.702, 0.568, 15.138], [7.717, 8.217, 6.445], [4.346, 5.696, 9.641], [3.365, 7.484, 7.974], [2.111, 4.739, 6.494], [1.377, 4.089, 11.757], [8.258, 4.146, 8.956], [6.875, 0.624, 7.506], [3.033, 4.495, 7.79], [9.944, 7.774, 8.059], [9.075, 2.189, 15.095], [7.994, 0.661, 16.633], [5.924, 9.937, 6.958], [8.842, 2.826, 8.204], [2.638, 0.201, 9.825], [4.935, 7.755, 5.894], [0.576, 4.932, 6.993], [10.242, 9.147, 5.865], [9.747, 6.722, 10.403], [8.18, 10.399, 10.04], [5.769, 2.646, 9.629], [5.98, 1.523, 8.498], [6.817, 10.142, 10.794], [4.128, 8.107, 11.969], [8.965, 4.257, 10.395], [2.121, 6.071, 14.653], [1.67, 0.915, 8.721], [10.326, 1.927, 6.234], [8.086, 10.448, 8.351], [0.601, 2.662, 11.894], [2.013, 4.371, 10.271], [3.061, 3.99, 18.539], [8.822, 4.599, 16.597], [1.345, 4.374, 24.031], [1.457, 10.25, 18.486], [8.35, 5.819, 22.5], [9.911, -0.137, 18.634], [2.009, 9.579, 16.619], [10.061, 7.239, 19.851], [3.838, 6.944, 18.205], [1.467, 0.751, 20.308], [6.593, 1.984, 22.025], [10.046, 1.736, 19.706], [1.338, 1.931, 23.968], [8.22, 0.857, 20.391], [3.094, 3.227, 23.607], [1.345, 6.075, 20.298], [6.595, 3.234, 23.611], [0.99, 3.239, 19.972], [4.848, 9.625, 24.027], [2.901, 2.463, 19.895], [10.092, 7.226, 22.01], [2.914, 7.321, 19.89], [3.479, 9.278, 19.516], [8.426, 8.47, 19.751], [5.419, 7.569, 17.013], [8.524, 6.554, 16.57], [6.598, 9.953, 22.214], [8.351, 9.631, 24.025], [7.887, 9.893, 18.304], [3.098, 4.698, 22.215], [4.727, 5.307, 16.618], [6.816, 7.204, 19.968], [10.095, 9.953, 22.204], [8.582, 2.712, 18.737], [3.093, 1.976, 22.019], [3.383, 1.023, 18.394], [4.848, 0.568, 22.505], [10.098, 8.48, 23.593], [1.346, 0.565, 22.492], [10.087, 1.98, 22.013], [5.954, 8.825, 19.056], [7.472, 8.391, 16.977], [8.4, 5.988, 20.406], [8.346, 1.938, 23.977], [4.848, 5.816, 22.504], [0.82, 1.732, 17.817], [3.1, 8.479, 23.597], [6.608, 7.232, 22.018], [3.102, 7.225, 22.015], [3.1, 9.949, 22.207], [4.842, 4.377, 24.035], [4.81, 9.676, 17.078], [9.909, 6.728, 17.975], [1.348, 7.183, 23.963], [4.871, 6.149, 20.363], [7.835, 2.96, 16.699], [6.646, 2.223, 19.789], [8.358, 7.188, 23.976], [6.597, 4.704, 22.222], [9.468, 7.183, 15.008], [8.346, 0.572, 22.499], [1.347, 5.811, 22.496], [4.889, 4.802, 18.63], [4.841, 1.934, 23.981], [6.56, 6.234, 18.22], [4.853, 7.184, 23.974], [8.347, 4.382, 24.032], [10.097, 4.698, 22.211], [4.932, 0.751, 20.425], [6.603, 8.481, 23.603], [10.094, 3.228, 23.603], [1.349, 9.625, 24.018], [6.195, 2.463, 11.163], [5.863, 0.512, 12.628], [0.901, 4.381, 17.988], [0.922, 1.64, 15.461], [4.673, -0.12, 18.94], [4.683, 5.081, 14.027], [6.494, 3.676, 15.319], [6.3, 3.434, 18.098], [6.084, 4.712, 11.852], [0.742, 0.098, 11.63], [7.629, 8.062, 13.439], [7.71, 10.454, 14.021], [3.517, 6.656, 12.387], [1.181, 8.445, 19.432], [6.322, 0.747, 18.48], [4.127, 7.989, 15.379], [4.86, 3.286, 20.145], [0.918, 7.992, 14.472], [3.591, 9.553, 15.82]]}, "run_times": ["melt and quench of 2 cells with the learned potential PET-MAD, 64 runs (163 atoms): 3,244 to 5,828 s each on 4 vCPUs (AMD EPYC, Intel Xeon).", "r²SCAN relaxation, 127 runs (163 atoms): 108 to 819 s each on 16 vCPUs (AMD EPYC, Intel Xeon).", "HSE06 single point, 4 runs (163 atoms): 756 to 891 s each on 16 vCPUs (AMD EPYC)."]}